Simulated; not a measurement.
{"property": "XPS core-level shifts at a defect", "host": "crystalline InGaZnO₄, with Ga and Zn ordered in rows", "formula": "InGaZnO4", "space_group": "P2/m", "defect": "Zn on a site of Ga", "symbol": "Zn_Ga(-1)", "charge": -1, "series": ["Core-level shifts of the host's atoms around native defects in crystalline InGaZnO₄, with Ga and Zn ordered in rows"], "method": "Every value is calculated by DFT, and not measured, in the plane-wave PAW program VASP 6.6.1. The cell has 168 sites, on a lattice from r²SCAN in our DFT code, with one mean-value k-point, a cutoff of 410 eV, a finer grid for the density than usual and the PAW files Ga_d_GW, In_d, O and Zn. The start is the lowest state of this charge in an earlier search of many sites, shapes and spins, in r²SCAN and HSE06. Its relaxation is in the meta-GGA r²SCAN, as a closed shell. That state's bonds, charges and core levels are used to choose at most three atoms, within 5.5 Å of the defect. On that structure, r²SCAN, the screened hybrid HSE06 and the GGA PBEsol give each one's binding energy as the difference of two total energies (ΔSCF), without and with a whole core hole. Its electron leaves the cell, the valence electrons relax, and the atoms and the other core electrons are held. The hole has no spin, and there is no spin–orbit coupling. Such an energy holds a constant of the PAW file, so only its shift is given, from a reference in the same supercell. Our own code aligns each cell with the perfect one by its far atoms' core levels, and takes out the potential of a charged defect's images, as Kumagai and Oba's point charges (Phys. Rev. B 89, 195205) in the crystal's calculated static permittivity. Bader charges are from critic2, with the smooth valence density summed in the whole density's basins, so they can differ from all-electron ones. The warm-ups start from neutral atoms' density, which in a charged cell draws a harmless warning from VASP's mixer (BRMIX).", "definitions": "A positive shift is to a higher binding energy. It's that between two peaks of one sample, with one Fermi level, in the limit of few defects. A defect that moves the Fermi level also moves all the peaks together, which isn't counted. A charged defect's own potential is counted, with no screening by free carriers or by a nearby defect of the other sign. The initial-state part is from the Kohn–Sham core level in the ground state, and the screening part is the rest, which is negative where the electrons screen the hole better than at the reference. The final state is the one that an SCF with a closed shell reached, and there are no satellites, widths or intensities. Few atoms lie beside a dilute defect, so a shift doesn't show that its peak could be seen. A small v is a vacancy.", "lab_check": "This method missed its lab check, whose mark was a mean miss of 25%. On 36 shifts of a host's atom with one or two known bonds changed, r²SCAN's mean miss was 0.63 eV, or 56% of the measured shifts' mean size (59% in HSE06 and 52% in PBEsol). Of the 34 that were measured at 0.3 eV or more, it gave 33 the right sign and 1 almost no shift, but it gave the smaller shift of Si–H in silicon the wrong sign. All are lines of O, C, Si, Ge or As, so no metal's line was checked, and none was measured at a lone defect in a bulk crystal. They are of the same bond at a surface, at an interface or in a film, where its strain, screening and charge differ. Our shift was too large in 13 of the 14 where our defect was charged (mostly O–H), and too small in 15 of the 22 where it was neutral. On 6 shifts between two forms of a guest, mostly in heavily doped or implanted samples, r²SCAN's mean miss was 2.55 eV (89%), with every sign right. Most of that miss is from two shifts in SiO₂ between forms of opposite charge, which it made about 2.5 times too large.", "known_error": "In our tests in r²SCAN, a cell about twice as large moved 35 shifts at 16 charged defects by a mean 0.02 eV (1.5% of their mean size) and at most 0.08, and 12 shifts at 6 neutral ones by a mean 0.04 eV (6%) and at most 0.15, at a deep defect in silicon. A cutoff of 600 eV with harder PAW files for the light elements moved 20 shifts by a mean 0.01 eV (0.7%). Like atoms' core levels in the perfect cells differ by up to 0.04 eV, and mostly by under 0.01, so a shift of under 0.1 eV means little. Searching 61 defects again, with three times the random moves, found a lower state at 7 of their 183 stable charges (4%).", "lines": [{"line": "Zn 2p", "atom": "Zn1", "which": "part of the defect itself, on no site of Zn's own or sharing one", "neighbours_in_r²SCAN": "5 O at 1.98 to 2.33 Å", "Bader_charge_in_r²SCAN_e": 1.33, "against": "the line of Zn in the perfect crystal", "shift_eV": {"r²SCAN": -0.58, "HSE06": -0.6, "PBEsol": -0.56}, "agreement_between_methods": "The three methods agree on the sign. They span 0.04 eV, or 7% of their mean size.", "parts_in_r²SCAN_eV": {"initial_state": -0.58, "screening": 0.0}, "alignment_and_images_included_in_r²SCAN_eV": -0.32, "reference_sites_in_r²SCAN": [{"neighbours": "5 O at 1.97 to 2.34 Å", "Bader_charge_e": 1.33}]}, {"line": "O 1s", "atom": "O4", "which": "the O whose bonds the defect changes most, or one of several such, which is on or near a site of its own, 2.0 Å from the nearest part of the defect", "neighbours_in_r²SCAN": "1 Ga at 1.86 Å and 3 Zn at 1.95 to 2.21 Å", "Bader_charge_in_r²SCAN_e": -1.29, "against": "the line of O on the same kind of site in the perfect crystal", "shift_eV": {"r²SCAN": -0.78, "HSE06": -0.82, "PBEsol": -0.73}, "shift_from_the_mean_line_of_all_its_sites_eV": {"r²SCAN": -0.52, "HSE06": -0.55, "PBEsol": -0.47}, "agreement_between_methods": "The three methods agree on the sign. They span 0.09 eV, or 12% of their mean size.", "parts_in_r²SCAN_eV": {"initial_state": -0.74, "screening": -0.04}, "alignment_and_images_included_in_r²SCAN_eV": -0.32, "reference_sites_in_r²SCAN": [{"share": 0.25, "neighbours": "2 Ga at 1.88 to 2.15 Å and 2 Zn at 1.97 to 1.98 Å", "Bader_charge_e": -1.3, "shift_from_the_mean_eV": 0.07}, {"is_this_atom's": true, "share": 0.25, "neighbours": "2 Ga at 1.89 to 1.90 Å and 2 Zn at 1.99 to 2.34 Å", "Bader_charge_e": -1.3, "shift_from_the_mean_eV": 0.27}, {"share": 0.25, "neighbours": "1 Zn at 1.98 Å and 3 In at 2.15 to 2.17 Å", "Bader_charge_e": -1.28, "shift_from_the_mean_eV": -0.24}, {"share": 0.25, "neighbours": "1 Ga at 1.94 Å and 3 In at 2.21 to 2.23 Å", "Bader_charge_e": -1.3, "shift_from_the_mean_eV": -0.1}]}, {"line": "Ga 2p", "atom": "Ga7", "which": "of the Ga at and around the defect, the one with the largest initial-state shift, which is on or near a site of its own, 3.1 Å from the nearest part of the defect", "neighbours_in_r²SCAN": "5 O at 1.86 to 2.02 Å", "Bader_charge_in_r²SCAN_e": 1.93, "against": "the line of Ga in the perfect crystal", "shift_eV": {"r²SCAN": -0.59, "HSE06": -0.61, "PBEsol": -0.55}, "agreement_between_methods": "The three methods agree on the sign. They span 0.06 eV, or 10% of their mean size.", "parts_in_r²SCAN_eV": {"initial_state": -0.59, "screening": 0.0}, "alignment_and_images_included_in_r²SCAN_eV": -0.31, "reference_sites_in_r²SCAN": [{"neighbours": "5 O at 1.88 to 2.15 Å", "Bader_charge_e": 1.93}]}], "structure_in_r²SCAN": {"shape": "One Zn lies on a 5-fold site of Ga, with 5 O at 1.98 to 2.33 Å.", "largest_force_eV_per_Å": 0.04, "triplet_above_the_closed_shell_at_this_structure_and_k_point_eV": 2.56, "nearest_and_most_shifted_atoms": {"columns": "atom, x, y and z (Å from the defect's middle), Bader charge (e), and initial-state shift (eV; Ga 2p, In 3d, O 1s and Zn 2p) from its own site in the perfect crystal, or for one of the defect's own atoms from its reference", "rows": ["Zn1 0.000 0.000 0.000 +1.33 -0.58", "O2 1.682 0.971 -0.401 -1.29 -0.70", "O3 0.040 -1.971 -0.296 -1.29 -0.74", "O4 -1.690 1.025 -0.290 -1.29 -0.74", "O5 -0.005 0.003 2.010 -1.29 -0.59", "O6 0.033 0.023 -2.326 -1.31 -0.86", "Ga7 1.638 0.949 -2.424 +1.93 -0.59", "Zn8 -0.019 -1.918 -2.500 +1.34 -0.55", "Zn9 -1.675 0.949 -2.494 +1.34 -0.55", "Ga10 1.650 -2.854 -0.025 +1.92 -0.43", "Zn11 1.663 2.854 0.067 +1.32 -0.38", "Zn12 3.304 0.014 0.067 +1.32 -0.38", "Zn13 -1.661 -2.858 0.045 +1.32 -0.40", "Ga14 -1.652 2.864 -0.024 +1.92 -0.43", "Zn15 -3.312 -0.001 0.049 +1.32 -0.40", "In16 -0.002 -1.890 3.053 +1.93 -0.34"]}, "primitive_cell_Å": ["6.6346 0.0248 0.0275", "-1.6479 2.8543 0.0000", "1.6985 0.9806 8.6074"], "supercell_matrix": [[-2, -3, 1], [0, 3, -1], [-1, -3, -1]], "nearest_image_Å": 13.2}, "run_times": ["r²SCAN relaxation in VASP, with core levels and a triplet's single point (168 atoms): 3,838 s on 16 vCPUs (AMD EPYC).", "r²SCAN relaxation of the perfect cell in VASP, with core levels (168 atoms): 1,183 s on 16 vCPUs (AMD EPYC).", "r²SCAN single point in VASP, and its Bader charges in critic2, 2 runs (168 atoms): 760 to 2,123 s each on 16 vCPUs (AMD EPYC).", "r²SCAN single points without a core hole and with each, in VASP, from a semilocal warm-up, 4 runs (168 atoms): 829 to 2,516 s each on 16 vCPUs (AMD EPYC, Intel Xeon).", "HSE06 single point without a core hole, in VASP, from a semilocal warm-up, 2 runs (168 atoms): 2,494 to 3,777 s each on 16 vCPUs (AMD EPYC, Intel Xeon).", "HSE06 single point with a core hole, in VASP, from a semilocal warm-up, 9 runs (168 atoms): 2,747 to 3,717 s each on 16 vCPUs (AMD EPYC, Intel Xeon).", "PBEsol single points without a core hole and with each, in VASP, from a semilocal warm-up, 4 runs (168 atoms): 487 to 3,202 s each on 16 vCPUs (AMD EPYC).", "PBEsol single point without a core hole, in VASP, from a semilocal warm-up (168 atoms): 293 s on 16 vCPUs (AMD EPYC)."]}